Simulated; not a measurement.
{"material": "amorphous AlSmO₃ on InGaAs₂", "family": "amorphous insulators on silicon, germanium and other cubic channels", "design": {"channel": "InGaAs2", "host": "Sm", "guest": "Al", "share": 0.5, "nitrogen": 0}, "what": "one periodic stack of amorphous AlSmO₃ and InGaAs₂(001), with two interfaces", "formula": "Al30Ga24In24Sm30As40O102", "method": "A stack is periodic, with two abrupt interfaces on InGaAs₂(001), and has no native oxide, interlayer, hydrogen or fixed charge. Both of the channel's faces end in Ga and In. The insulator has just enough extra anions to take the electrons of the faces' cut bonds. The channel is an unstrained, ordered cell of eight atoms, and not a random alloy. The insulator was melted and quenched between the faces by the learned potential PET-MAD, with every mass set to 25 u, under restraints that keep the channel whole, its back bonds free of anions, the anions apart and the film unpolarised. Then r²SCAN relaxed it for up to about eight steps at one k-point, with the channel's inner planes held, and lined up the two sides by the potentials at their atoms. The insulator's edges are medians over 6 cells of the glass alone, which PET-MAD quenched and r²SCAN relaxed. They are from PBE0 with 1/ε∞ of exact exchange, in one snapshot of PET-MAD's zero-point and 300 K vibrations. The channel's edges are HSE06's at r²SCAN's lattice, with the valence edge raised as spin–orbit coupling raises r²SCAN's. The code is our DFT code, but for the channel's lattice and spin–orbit shift and the glass's ε∞, which are VASP's.", "check_against_measurements": {"summary": "This method failed its check, against internal photoemission from one group on 12 channels and photoemission from seven groups on silicon. Between channels, a change in the insulator's conduction edge over the channel's valence edge was 0.68 eV off (root mean square), where 0.5 was allowed and predicting no change gives 0.70. A change of insulator was 0.69 eV off for electrons, against 0.64, and 0.87 for holes, against 0.92. Without silica, both were about twice as far off as predicting no change. Against internal photoemission, the conduction edges of insulators other than silica lay 0.5 eV too low on silicon, on average, and 0.5 eV too high on germanium. Barriers for holes were 0.7 eV too high on average, and Al₂O₃'s and HfO₂'s on silicon 0.9 to 2.3 eV too high. Nine of the alloy channels weren't compared, SiGe among them. The channel's gap, which the barrier for electrons subtracts, is unchecked, as are the density, the permittivity and the bonds.", "properties": {}}, "known_limit": "Where our DFT code holds a lanthanide's 4f shell in the core, it uses pslibrary's PAW files with an added f projector. That projector was set by agreement with VASP, so a repeat in VASP isn't wholly independent.", "caveats": ["The potential feels no long-range field, and it sets where the ions near the interface end up, and so the interface's dipole. Melting eight pairs again in r²SCAN moved their mean barriers by up to 0.7 eV, and the standard errors leave that out.", "A stack has a gap if r²SCAN gives it over 0.3 eV at its one k-point. The others are averaged in, and the mean is unsound if they are the majority.", "The learned potential treated Sm as Y. DFT has Sm with its 4f shell in the core, so the edges leave out any 4f levels.", "By our own rule, a cell is partly crystallised if its cations' strongest Bragg peak is over half a perfect crystal's. Glassy ones have 0.15 to 0.4 of it, and some lie between.", "The hybrid's gaps of these glasses can miss those of real films by about 2 eV either way. Silica's is 9.9 eV against a measured 8.9 (Afanas'ev and Stesmans, 2000)."], "against_photoemission": "This very pair wasn't compared. In the check's Al₂O₃ on InGaAs₂, the insulator's conduction edge over the channel's valence edge is 0.27 eV below one group's measured value, and the barrier for holes is 1.33 eV above what follows from that group's gap of the insulator. This design may miss by another amount.", "this_stack": {"electron_barrier_ev": 2.984, "hole_barrier_ev": 2.723, "r2scan_gap_at_one_k_point_ev": 1.328}, "mean_of_all_stacks": {"electron_barrier_ev": 2.776, "hole_barrier_ev": 2.931, "percent_with_a_gap": 100.0}, "partly_crystallised": false, "strongest_bragg_peak_of_the_cations": 0.109, "mean_atom_of_the_channel_faces": {"bonds_to_insulator_anions": 2.312, "bonds_to_insulator_cations": 0.062, "bonds_along_the_face": 0.0, "share_with_under_four_bonds": 0.0}, "largest_force_left_ev_angstrom": 0.038, "quench_ps": 13.8, "structure_from_learned_potential": {"lattice_angstrom": [[11.782, 0.0, 0.0], [0.0, 11.782, 0.0], [0.0, 0.0, 32.385]], "sites_fractional": [["Ga", 0.0539, 0.0481, 0.447], ["In", 0.231, 0.2938, 0.484], ["Ga", 0.9753, 0.4803, 0.4598], ["In", 0.2681, 0.7621, 0.4479], ["Ga", 0.4839, 0.9726, 0.4441], ["In", 0.7766, 0.2609, 0.4643], ["Ga", 0.4845, 0.4713, 0.4587], ["In", 0.721, 0.7625, 0.4612], ["As", 0.1188, 0.3784, 0.4166], ["As", 0.3767, 0.1366, 0.4149], ["As", 0.1196, 0.8791, 0.4075], ["As", 0.3977, 0.6194, 0.4108], ["As", 0.6165, 0.3591, 0.414], ["As", 0.8962, 0.1413, 0.4093], ["As", 0.6185, 0.8709, 0.403], ["As", 0.8732, 0.6318, 0.4178], ["Ga", 0.0074, 0.2598, 0.364], ["In", 0.2585, 0.0092, 0.3641], ["Ga", 0.9952, 0.7494, 0.3659], ["In", 0.2499, 0.4992, 0.3663], ["Ga", 0.4989, 0.2424, 0.366], ["In", 0.7607, 0.0106, 0.3639], ["Ga", 0.4992, 0.7454, 0.3614], ["In", 0.7448, 0.4988, 0.3678], ["As", 0.1151, 0.125, 0.3183], ["As", 0.385, 0.375, 0.3183], ["As", 0.1151, 0.625, 0.3183], ["As", 0.385, 0.875, 0.3183], ["As", 0.6151, 0.125, 0.3183], ["As", 0.885, 0.375, 0.3183], ["As", 0.6151, 0.625, 0.3183], ["As", 0.885, 0.875, 0.3183], ["Ga", 0.0, 0.0, 0.2728], ["In", 0.25, 0.25, 0.2728], ["Ga", 0.0, 0.5, 0.2728], ["In", 0.25, 0.75, 0.2728], ["Ga", 0.5, 0.0, 0.2728], ["In", 0.75, 0.25, 0.2728], ["Ga", 0.5, 0.5, 0.2728], ["In", 0.75, 0.75, 0.2728], ["As", 0.1151, 0.375, 0.2274], ["As", 0.385, 0.125, 0.2274], ["As", 0.1151, 0.875, 0.2274], ["As", 0.385, 0.625, 0.2274], ["As", 0.6151, 0.375, 0.2274], ["As", 0.885, 0.125, 0.2274], ["As", 0.6151, 0.875, 0.2274], ["As", 0.885, 0.625, 0.2274], ["Ga", 0.0, 0.25, 0.1819], ["In", 0.25, 0.0, 0.1819], ["Ga", 0.0, 0.75, 0.1819], ["In", 0.25, 0.5, 0.1819], ["Ga", 0.5, 0.25, 0.1819], ["In", 0.75, 0.0, 0.1819], ["Ga", 0.5, 0.75, 0.1819], ["In", 0.75, 0.5, 0.1819], ["As", 0.1151, 0.125, 0.1364], ["As", 0.385, 0.375, 0.1364], ["As", 0.1151, 0.625, 0.1364], ["As", 0.385, 0.875, 0.1364], ["As", 0.6151, 0.125, 0.1364], ["As", 0.885, 0.375, 0.1364], ["As", 0.6151, 0.625, 0.1364], ["As", 0.885, 0.875, 0.1364], ["Ga", 0.9975, 0.0035, 0.0924], ["In", 0.2581, 0.2425, 0.0924], ["Ga", 0.9936, 0.5072, 0.0934], ["In", 0.24, 0.7617, 0.0905], ["Ga", 0.4937, 0.0056, 0.0893], ["In", 0.7507, 0.2493, 0.0897], ["Ga", 0.5112, 0.4945, 0.0906], ["In", 0.7435, 0.7541, 0.0898], ["As", 0.1216, 0.38, 0.0532], ["As", 0.3797, 0.1281, 0.0385], ["As", 0.0977, 0.8845, 0.0437], ["As", 0.3923, 0.6343, 0.0523], ["As", 0.6311, 0.3759, 0.0414], ["As", 0.8912, 0.126, 0.0428], ["As", 0.612, 0.8895, 0.0417], ["As", 0.8653, 0.6078, 0.0483], ["Ga", 0.012, 0.2705, 0.0054], ["In", 0.2091, 0.0337, 0.9966], ["Ga", 0.9628, 0.7459, 0.0067], ["In", 0.2728, 0.4876, 0.013], ["Ga", 0.4923, 0.2733, 0.9981], ["In", 0.7641, 0.9937, 0.9939], ["Ga", 0.516, 0.735, 0.0042], ["In", 0.7866, 0.4687, 0.9865], ["O", 0.5352, 0.9993, 0.4986], ["O", 0.1384, 0.4382, 0.6815], ["O", 0.4276, 0.3149, 0.672], ["O", 0.4547, 0.5845, 0.7969], ["O", 0.5435, 0.2345, 0.9463], ["O", 0.2086, 0.7106, 0.5049], ["Sm", 0.4645, 0.9169, 0.7163], ["Al", 0.5582, 0.3721, 0.6916], ["Sm", 0.2729, 0.3912, 0.6355], ["O", 0.6195, 0.9524, 0.7613], ["O", 0.8249, 0.4004, 0.8106], ["Al", 0.8623, 0.8184, 0.7404], ["O", 0.6928, 0.0197, 0.8528], ["O", 0.2187, 0.2193, 0.6733], ["O", 0.1516, 0.769, 0.5858], ["O", 0.224, 0.9227, 0.9481], ["O", 0.163, 0.9669, 0.6683], ["Sm", 0.1565, 0.8255, 0.708], ["Al", 0.1299, 0.8073, 0.5334], ["O", 0.692, 0.1307, 0.7109], ["O", 0.6268, 0.6445, 0.9799], ["Al", 0.6838, 0.6098, 0.7045], ["O", 0.1301, 0.9544, 0.7614], ["O", 0.1774, 0.472, 0.8161], ["O", 0.1277, 0.0993, 0.6065], ["Sm", 0.6357, 0.4211, 0.797], ["O", 0.7964, 0.8306, 0.7891], ["Al", 0.7531, 0.1547, 0.843], ["O", 0.1154, 0.3374, 0.9], ["O", 0.0153, 0.1473, 0.698], ["Sm", 0.794, 0.8638, 0.8547], ["O", 0.3355, 0.7897, 0.702], ["O", 0.3744, 0.8834, 0.4755], ["O", 0.3704, 0.1021, 0.842], ["Sm", 0.4737, 0.6112, 0.6173], ["O", 0.7976, 0.6081, 0.5324], ["Sm", 0.7836, 0.6136, 0.6121], ["O", 0.4636, 0.6584, 0.881], ["O", 0.5723, 0.2157, 0.5903], ["Al", 0.8592, 0.4554, 0.7595], ["Al", 0.4664, 0.2459, 0.7743], ["Sm", 0.9767, 0.3979, 0.5568], ["Sm", 0.7561, 0.2379, 0.604], ["O", 0.7857, 0.0656, 0.6335], ["O", 0.0044, 0.786, 0.7485], ["O", 0.0038, 0.4835, 0.7679], ["O", 0.4295, 0.7454, 0.9549], ["Al", 0.6375, 0.8127, 0.6393], ["O", 0.3543, 0.4384, 0.4913], ["Al", 0.7398, 0.7193, 0.9531], ["Sm", 0.412, 0.6301, 0.7287], ["Al", 0.6739, 0.0949, 0.7614], ["O", 0.3865, 0.9841, 0.5721], ["O", 0.1716, 0.9495, 0.5382], ["Al", 0.9023, 0.9146, 0.5172], ["Al", 0.3591, 0.1909, 0.6905], ["O", 0.0699, 0.2165, 0.7833], ["O", 0.3268, 0.5588, 0.6662], ["O", 0.8846, 0.3639, 0.7157], ["O", 0.9655, 0.9475, 0.8175], ["Sm", 0.4507, 0.5322, 0.9394], ["O", 0.7632, 0.1343, 0.9487], ["O", 0.3905, 0.4443, 0.5858], ["O", 0.7632, 0.9092, 0.4983], ["O", 0.6421, 0.5491, 0.8454], ["O", 0.9495, 0.3813, 0.9722], ["O", 0.3949, 0.6737, 0.5603], ["Al", 0.0692, 0.848, 0.7963], ["O", 0.6615, 0.7898, 0.9139], ["Sm", 0.3463, 0.4853, 0.8376], ["O", 0.982, 0.786, 0.5184], ["O", 0.5399, 0.7504, 0.7389], ["O", 0.1183, 0.6683, 0.8988], ["Sm", 0.0141, 0.3442, 0.8338], ["Al", 0.1722, 0.2121, 0.9181], ["O", 0.1243, 0.3061, 0.537], ["Sm", 0.2161, 0.7361, 0.9477], ["O", 0.0741, 0.6645, 0.981], ["O", 0.8583, 0.4039, 0.6171], ["Sm", 0.9552, 0.071, 0.7584], ["O", 0.9076, 0.2304, 0.5658], ["O", 0.7297, 0.3908, 0.9313], ["O", 0.2612, 0.5498, 0.9518], ["O", 0.4054, 0.4143, 0.8944], ["O", 0.5647, 0.1483, 0.7933], ["O", 0.1621, 0.5189, 0.5946], ["O", 0.3844, 0.9542, 0.775], ["O", 0.4507, 0.9043, 0.8854], ["Sm", 0.5193, 0.9744, 0.8236], ["O", 0.5551, 0.3306, 0.744], ["Sm", 0.2719, 0.5539, 0.5393], ["Al", 0.6582, 0.8043, 0.7672], ["Al", 0.8139, 0.409, 0.67], ["O", 0.0973, 0.1741, 0.9671], ["O", 0.9123, 0.969, 0.5669], ["Al", 0.0949, 0.6472, 0.6101], ["O", 0.832, 0.8206, 0.9801], ["O", 0.7716, 0.8148, 0.6149], ["O", 0.4137, 0.0636, 0.6704], ["O", 0.8841, 0.2099, 0.8653], ["O", 0.9824, 0.5043, 0.8713], ["O", 0.7084, 0.1695, 0.5115], ["Al", 0.0417, 0.9839, 0.8627], ["Sm", 0.2551, 0.0701, 0.7882], ["O", 0.3628, 0.2189, 0.5217], ["O", 0.3105, 0.1667, 0.9215], ["O", 0.7468, 0.7399, 0.7233], ["O", 0.582, 0.4655, 0.505], ["Sm", 0.5224, 0.0482, 0.6137], ["O", 0.8269, 0.6002, 0.9425], ["Sm", 0.9322, 0.1335, 0.9212], ["O", 0.3504, 0.1919, 0.7461], ["O", 0.1081, 0.6794, 0.6631], ["Al", 0.0157, 0.6532, 0.8607], ["O", 0.6513, 0.2423, 0.8715], ["O", 0.8541, 0.9531, 0.7151], ["Sm", 0.2268, 0.9392, 0.6049], ["O", 0.5495, 0.5226, 0.699], ["O", 0.7275, 0.5239, 0.7517], ["Sm", 0.4865, 0.8246, 0.5411], ["O", 0.6241, 0.5576, 0.582], ["O", 0.6299, 0.6744, 0.6555], ["Sm", 0.7961, 0.5234, 0.8799], ["Al", 0.1182, 0.1086, 0.661], ["Al", 0.6812, 0.2499, 0.9261], ["O", 0.4108, 0.4026, 0.9875], ["O", 0.0286, 0.5447, 0.5099], ["Sm", 0.4881, 0.3312, 0.5463], ["Al", 0.9392, 0.6466, 0.5324], ["Al", 0.1158, 0.5735, 0.7823], ["O", 0.8021, 0.5548, 0.6754], ["O", 0.6237, 0.9364, 0.6687], ["O", 0.2055, 0.6144, 0.7406], ["O", 0.1639, 0.1218, 0.4797], ["O", 0.1664, 0.9165, 0.8438], ["O", 0.6039, 0.7095, 0.506], ["Sm", 0.3229, 0.0447, 0.5098], ["O", 0.8869, 0.3791, 0.4903], ["O", 0.8755, 0.6973, 0.865], ["Al", 0.6726, 0.0278, 0.5163], ["O", 0.4429, 0.3367, 0.8169], ["O", 0.1084, 0.1049, 0.8857], ["O", 0.5986, 0.7874, 0.8209], ["Al", 0.5427, 0.6552, 0.8336], ["O", 0.931, 0.9635, 0.8983], ["Al", 0.7923, 0.9541, 0.5963], ["Al", 0.6498, 0.581, 0.5291], ["Al", 0.1878, 0.5743, 0.6879], ["Sm", 0.4533, 0.2409, 0.8814], ["Sm", 0.0705, 0.5017, 0.9331], ["Sm", 0.066, 0.3136, 0.7217], ["Sm", 0.2913, 0.9947, 0.8905], ["Al", 0.5097, 0.7851, 0.9084], ["O", 0.5168, 0.8154, 0.6081], ["O", 0.6821, 0.3408, 0.6628], ["O", 0.9691, 0.0225, 0.4925], ["O", 0.9613, 0.6287, 0.5865], ["O", 0.0838, 0.6968, 0.814], ["O", 0.6628, 0.9847, 0.569], ["Al", 0.7475, 0.0192, 0.6839], ["O", 0.7961, 0.136, 0.79], ["Sm", 0.0443, 0.1221, 0.5461]]}, "structure_after_r2scan": {"lattice_angstrom": [[11.782, 0.0, 0.0], [0.0, 11.782, 0.0], [0.0, 0.0, 32.385]], "sites_fractional": [["Ga", 0.0497, 0.0494, 0.4436], ["In", 0.2315, 0.2958, 0.4786], ["Ga", 0.9722, 0.484, 0.4551], ["In", 0.2691, 0.7649, 0.4434], ["Ga", 0.4885, 0.9729, 0.44], ["In", 0.7763, 0.2624, 0.4631], ["Ga", 0.4857, 0.4744, 0.4537], ["In", 0.7255, 0.7557, 0.4607], ["As", 0.1163, 0.3798, 0.4137], ["As", 0.3803, 0.1368, 0.4122], ["As", 0.1157, 0.8796, 0.4053], ["As", 0.3991, 0.6217, 0.4076], ["As", 0.6165, 0.3567, 0.4116], ["As", 0.8936, 0.144, 0.4072], ["As", 0.6241, 0.8669, 0.4017], ["As", 0.8741, 0.6342, 0.4138], ["Ga", 0.0078, 0.2603, 0.3627], ["In", 0.2582, 0.0089, 0.3637], ["Ga", 0.9951, 0.7482, 0.3643], ["In", 0.2503, 0.5003, 0.3654], ["Ga", 0.4986, 0.2432, 0.364], ["In", 0.7598, 0.0096, 0.3638], ["Ga", 0.5012, 0.7483, 0.3603], ["In", 0.7453, 0.4981, 0.367], ["As", 0.1151, 0.125, 0.3183], ["As", 0.385, 0.375, 0.3183], ["As", 0.1151, 0.625, 0.3183], ["As", 0.385, 0.875, 0.3183], ["As", 0.6151, 0.125, 0.3183], ["As", 0.885, 0.375, 0.3183], ["As", 0.6151, 0.625, 0.3183], ["As", 0.885, 0.875, 0.3183], ["Ga", 0.0, 0.0, 0.2728], ["In", 0.25, 0.25, 0.2728], ["Ga", 0.0, 0.5, 0.2728], ["In", 0.25, 0.75, 0.2728], ["Ga", 0.5, 0.0, 0.2728], ["In", 0.75, 0.25, 0.2728], ["Ga", 0.5, 0.5, 0.2728], ["In", 0.75, 0.75, 0.2728], ["As", 0.1151, 0.375, 0.2274], ["As", 0.385, 0.125, 0.2274], ["As", 0.1151, 0.875, 0.2274], ["As", 0.385, 0.625, 0.2274], ["As", 0.6151, 0.375, 0.2274], ["As", 0.885, 0.125, 0.2274], ["As", 0.6151, 0.875, 0.2274], ["As", 0.885, 0.625, 0.2274], ["Ga", 0.0, 0.25, 0.1819], ["In", 0.25, 0.0, 0.1819], ["Ga", 0.0, 0.75, 0.1819], ["In", 0.25, 0.5, 0.1819], ["Ga", 0.5, 0.25, 0.1819], ["In", 0.75, 0.0, 0.1819], ["Ga", 0.5, 0.75, 0.1819], ["In", 0.75, 0.5, 0.1819], ["As", 0.1151, 0.125, 0.1364], ["As", 0.385, 0.375, 0.1364], ["As", 0.1151, 0.625, 0.1364], ["As", 0.385, 0.875, 0.1364], ["As", 0.6151, 0.125, 0.1364], ["As", 0.885, 0.375, 0.1364], ["As", 0.6151, 0.625, 0.1364], ["As", 0.885, 0.875, 0.1364], ["Ga", 0.9975, 0.0018, 0.0924], ["In", 0.2568, 0.2429, 0.0922], ["Ga", 0.9937, 0.5066, 0.0936], ["In", 0.2403, 0.761, 0.0905], ["Ga", 0.4941, 0.0029, 0.0901], ["In", 0.7514, 0.2478, 0.0899], ["Ga", 0.5101, 0.4928, 0.0912], ["In", 0.7449, 0.7527, 0.0903], ["As", 0.1162, 0.3778, 0.0527], ["As", 0.3776, 0.1204, 0.0405], ["As", 0.0963, 0.881, 0.0442], ["As", 0.3898, 0.6291, 0.0524], ["As", 0.6267, 0.372, 0.0424], ["As", 0.8868, 0.1192, 0.0428], ["As", 0.6088, 0.8822, 0.0422], ["As", 0.8629, 0.6041, 0.0488], ["Ga", 0.0049, 0.2641, 0.0068], ["In", 0.2073, 0.0322, 0.9978], ["Ga", 0.9622, 0.7428, 0.0074], ["In", 0.2705, 0.4812, 0.0129], ["Ga", 0.4872, 0.2617, 0.0007], ["In", 0.7553, 0.988, 0.9947], ["Ga", 0.5207, 0.7217, 0.0049], ["In", 0.7759, 0.4676, 0.9874], ["O", 0.5355, 0.0051, 0.494], ["O", 0.1156, 0.4288, 0.6737], ["O", 0.4147, 0.3023, 0.6676], ["O", 0.4306, 0.5842, 0.7968], ["O", 0.53, 0.2281, 0.9474], ["O", 0.2073, 0.7166, 0.4997], ["Sm", 0.4403, 0.9093, 0.7137], ["Al", 0.542, 0.3619, 0.689], ["Sm", 0.256, 0.3773, 0.6287], ["O", 0.5958, 0.9485, 0.7596], ["O", 0.8241, 0.3935, 0.8107], ["Al", 0.852, 0.8, 0.7391], ["O", 0.6717, 0.0164, 0.8558], ["O", 0.2022, 0.2124, 0.6725], ["O", 0.1433, 0.7608, 0.5808], ["O", 0.2172, 0.9135, 0.9523], ["O", 0.1526, 0.9615, 0.6679], ["Sm", 0.1295, 0.8121, 0.7063], ["Al", 0.1268, 0.8082, 0.5293], ["O", 0.741, 0.0989, 0.7193], ["O", 0.6375, 0.635, 0.9824], ["Al", 0.6675, 0.5942, 0.7059], ["O", 0.1064, 0.9382, 0.7609], ["O", 0.1596, 0.4549, 0.8085], ["O", 0.1261, 0.0944, 0.6054], ["Sm", 0.6293, 0.3808, 0.7997], ["O", 0.7808, 0.859, 0.7821], ["Al", 0.7416, 0.1471, 0.8487], ["O", 0.1122, 0.3262, 0.8998], ["O", 0.9973, 0.1382, 0.6942], ["Sm", 0.7824, 0.858, 0.8529], ["O", 0.315, 0.7758, 0.696], ["O", 0.379, 0.8829, 0.4692], ["O", 0.3524, 0.0885, 0.8413], ["Sm", 0.4626, 0.607, 0.6171], ["O", 0.7907, 0.6281, 0.5162], ["Sm", 0.7791, 0.6066, 0.6143], ["O", 0.4626, 0.6447, 0.8802], ["O", 0.5689, 0.2143, 0.5861], ["Al", 0.8441, 0.446, 0.758], ["Al", 0.4432, 0.2383, 0.7719], ["Sm", 0.9805, 0.4071, 0.5552], ["Sm", 0.7556, 0.2315, 0.5996], ["O", 0.7744, 0.0556, 0.6312], ["O", 0.987, 0.76, 0.7534], ["O", 0.9852, 0.4851, 0.7611], ["O", 0.4369, 0.7272, 0.9555], ["Al", 0.6289, 0.8089, 0.6404], ["O", 0.3551, 0.4401, 0.4846], ["Al", 0.7449, 0.7109, 0.9534], ["Sm", 0.3924, 0.6174, 0.7274], ["Al", 0.6633, 0.0844, 0.7642], ["O", 0.3868, 0.9877, 0.5694], ["O", 0.1705, 0.9479, 0.536], ["Al", 0.899, 0.9169, 0.5142], ["Al", 0.3421, 0.1835, 0.688], ["O", 0.0561, 0.1965, 0.7821], ["O", 0.3069, 0.5463, 0.6616], ["O", 0.8674, 0.3469, 0.716], ["O", 0.9502, 0.9368, 0.8194], ["Sm", 0.4683, 0.5084, 0.94], ["O", 0.745, 0.1349, 0.9507], ["O", 0.3842, 0.4453, 0.5814], ["O", 0.761, 0.91, 0.4944], ["O", 0.6291, 0.5313, 0.841], ["O", 0.9291, 0.3602, 0.9713], ["O", 0.3868, 0.6777, 0.5587], ["Al", 0.055, 0.8354, 0.7982], ["O", 0.661, 0.7695, 0.9129], ["Sm", 0.3234, 0.4829, 0.8391], ["O", 0.9802, 0.7898, 0.5135], ["O", 0.5257, 0.7431, 0.736], ["O", 0.1199, 0.6565, 0.8984], ["Sm", 0.0061, 0.3275, 0.8344], ["Al", 0.1646, 0.2005, 0.9188], ["O", 0.1324, 0.3131, 0.5337], ["Sm", 0.2214, 0.7223, 0.9498], ["O", 0.0714, 0.6554, 0.9827], ["O", 0.8475, 0.4011, 0.6177], ["Sm", 0.9233, 0.0593, 0.7552], ["O", 0.9103, 0.2352, 0.5616], ["O", 0.6928, 0.4007, 0.9338], ["O", 0.2581, 0.5311, 0.9516], ["O", 0.398, 0.4015, 0.894], ["O", 0.547, 0.1454, 0.791], ["O", 0.1447, 0.5129, 0.5887], ["O", 0.3582, 0.94, 0.7737], ["O", 0.4432, 0.8843, 0.8861], ["Sm", 0.4981, 0.9616, 0.8224], ["O", 0.5334, 0.3185, 0.7407], ["Sm", 0.2645, 0.5538, 0.5337], ["Al", 0.6437, 0.8006, 0.7646], ["Al", 0.7993, 0.3952, 0.6708], ["O", 0.0955, 0.1691, 0.969], ["O", 0.9042, 0.967, 0.5643], ["Al", 0.0814, 0.6423, 0.6043], ["O", 0.8315, 0.8161, 0.9797], ["O", 0.7604, 0.811, 0.6138], ["O", 0.3942, 0.0572, 0.6666], ["O", 0.8709, 0.2038, 0.87], ["O", 0.9799, 0.4963, 0.871], ["O", 0.711, 0.1698, 0.511], ["Al", 0.0259, 0.9751, 0.8641], ["Sm", 0.2254, 0.0649, 0.7881], ["O", 0.3606, 0.223, 0.5161], ["O", 0.3002, 0.1495, 0.9233], ["O", 0.7343, 0.7161, 0.7292], ["O", 0.5854, 0.4686, 0.4991], ["Sm", 0.5212, 0.0485, 0.6136], ["O", 0.834, 0.5923, 0.9426], ["Sm", 0.9232, 0.1278, 0.9276], ["O", 0.332, 0.1807, 0.743], ["O", 0.0855, 0.6673, 0.6574], ["Al", 0.017, 0.6424, 0.8604], ["O", 0.6436, 0.2461, 0.8724], ["O", 0.866, 0.9125, 0.7031], ["Sm", 0.2304, 0.9298, 0.6052], ["O", 0.5338, 0.5123, 0.6937], ["O", 0.7051, 0.4984, 0.751], ["Sm", 0.489, 0.8271, 0.5395], ["O", 0.6248, 0.5632, 0.5765], ["O", 0.6248, 0.6704, 0.6564], ["Sm", 0.7886, 0.519, 0.8773], ["Al", 0.105, 0.1001, 0.6595], ["Al", 0.6664, 0.2522, 0.9282], ["O", 0.406, 0.3901, 0.9905], ["O", 0.0276, 0.5513, 0.504], ["Sm", 0.4903, 0.3341, 0.5412], ["Al", 0.9332, 0.6514, 0.5251], ["Al", 0.0983, 0.5663, 0.7781], ["O", 0.7879, 0.5406, 0.678], ["O", 0.6211, 0.9322, 0.6704], ["O", 0.1841, 0.6039, 0.735], ["O", 0.1601, 0.1252, 0.4747], ["O", 0.1469, 0.9022, 0.8442], ["O", 0.5907, 0.7081, 0.4992], ["Sm", 0.3227, 0.0437, 0.5056], ["O", 0.8853, 0.3843, 0.4862], ["O", 0.8763, 0.69, 0.8607], ["Al", 0.6715, 0.0278, 0.5132], ["O", 0.4189, 0.3266, 0.8149], ["O", 0.0972, 0.0957, 0.8856], ["O", 0.596, 0.7717, 0.818], ["Al", 0.5328, 0.6407, 0.831], ["O", 0.9168, 0.956, 0.9001], ["Al", 0.7846, 0.9462, 0.5933], ["Al", 0.6468, 0.5863, 0.5235], ["Al", 0.1673, 0.5628, 0.6823], ["Sm", 0.4414, 0.226, 0.8808], ["Sm", 0.0604, 0.4924, 0.9359], ["Sm", 0.056, 0.3059, 0.7204], ["Sm", 0.2776, 0.9747, 0.8911], ["Al", 0.5086, 0.7675, 0.9083], ["O", 0.5069, 0.818, 0.6102], ["O", 0.6687, 0.3251, 0.6625], ["O", 0.9663, 0.0234, 0.4893], ["O", 0.9485, 0.6239, 0.5789], ["O", 0.0868, 0.6839, 0.8142], ["O", 0.6572, 0.9758, 0.5646], ["Al", 0.7563, 0.9975, 0.6815], ["O", 0.7745, 0.1395, 0.7957], ["Sm", 0.0493, 0.1249, 0.5428]]}, "definitions": "The barrier for holes is the channel's valence edge less the insulator's, and that for electrons is the insulator's conduction edge less the channel's. By our own rule, the glass's valence edge passes over one filled level for every 20 anions, which in oxides usually puts it 0.2 to 0.7 eV under the highest, and with nitrogen can put it further. Its conduction edge passes over up to as many empty levels that are spread over fewer than ten atoms.", "run_times": ["r²SCAN and HSE06 on the channel's crystal in our DFT code (8 atoms): 279 s on 16 vCPUs (AMD EPYC).", "melt, quench and vibrations of the glass with PET-MAD, 6 runs (105 atoms): 2,243 to 2,611 s each on 4 vCPUs (AMD EPYC).", "r²SCAN relaxation of the glass in our DFT code, 6 runs (105 atoms): 200 to 678 s each on 16 vCPUs (AMD EPYC, Intel Xeon).", "levels of the glass in our DFT code, once with HSE06 and twice with dielectric-dependent PBE0, 6 runs (105 atoms): 163 to 250 s each on 16 vCPUs (AMD EPYC).", "melt and quench of the insulator on the channel with PET-MAD, 10 runs (250 atoms): 831 to 1,536 s each on 16 vCPUs (AMD EPYC, Intel Xeon).", "r²SCAN relaxation of the stack in our DFT code, 10 runs (250 atoms): 314 to 713 s each on 16 vCPUs (AMD EPYC, Intel Xeon)."]}